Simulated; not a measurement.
{"formula": "CdS", "space_group": "P6_3mc", "property": "point defect", "of": {"defect": "Ag on Cd's site", "site": ["Cd", "2b", "1/3", "2/3", 0.8332]}, "method": {"name": "HSE06 supercell at one k-point, with the atoms held where r²SCAN+rVV10 left them after a search in PBEsol, and corrected for its size", "program": "VASP 6.6.1, with our DFT code for the band gap and the permittivities, and pydefect 0.10.1 for the correction", "known_error": "Only two deep acceptors' levels were checked, which were 0.06 and 0.13 eV deeper than measured; it binds localised holes less deeply than our study in r²SCAN, by up to 2 eV in the widest gaps."}, "notes": ["Charges from +3 to −3 were calculated, in a supercell of 84 atoms whose images lie 11.0 Å apart. There, at one mean-value k-point, away from Γ, VASP relaxed 24 defect structures with PBEsol, and then, with r²SCAN+rVV10, the best at each charge that the defect held. A relaxation stops, often at its first step in the second functional, once it is predicted to gain under 4 meV more in the first or 8 meV in the second, and that gain is counted. One that runs out of steps may have up to 50 meV left. The size correction (after Kumagai and Oba) uses a static permittivity of 8.8 to 8.9 by axis. Of three sites it is on the one that is lowest at a charge of −1, by 0.01 and 0.03 eV in PBEsol. Its other charges were started only there, and on another site its levels may differ.", "Where Ag has a partly filled d or f shell, its levels are less sure, since its structures and spins come from semilocal functionals, and a hybrid too can misplace such a shell.", "Only the nearest neighbours are listed, so longer bonds may be left out.", "The remaining notes are on the crystal's structure and ground state.", "A crystal with this formula and space group has been made, but this one began from another, predicted structure, and needn't have the same arrangement of atoms.", "The gap in r²SCAN+rVV10 is typically 20 to 30% too narrow, by our tests."], "values": {"host_band_gap_eV": 2.17, "stable_charges": [0, -1], "further_charges_may_be_stable": true, "transition_levels": [{"charges": "0/-1", "above_valence_band_eV": 0.62, "below_conduction_band_eV": 1.55}]}, "structure": {"cell": {"a": 4.139, "c": 20.245}, "sites": [["Cd", "2a", 0, 0, 0], ["Cd", "2b", "1/3", "2/3", 0.1665], ["Cd", "2b", "1/3", "2/3", 0.8332], ["S", "2a", 0, 0, 0.1252], ["S", "2b", "1/3", "2/3", 0.2917], ["S", "2b", "1/3", "2/3", 0.9584]], "relaxed_in": "r²SCAN+rVV10", "starting_structure": "a calculated one from the Alexandria database"}, "ground_state": {"method": "r²SCAN+rVV10", "program": "our DFT code", "energy_above_hull_meV_per_atom": 0, "magnetic_order": "none"}, "notes_on_the_results": {"notes": ["VASP then ran HSE06 on three of the defect's structures and on the perfect cell, with the atoms held. Those are the states that were stable in r²SCAN or might become so, with any other spin that lay lowest in PBEsol but that neither of the two could hold, and the hybrid hasn't tested any other charge. The valence-band top is the perfect cell's highest level, moved by r²SCAN's step from its k-point to the true top, and the gap of 2.2 eV is HSE06's by our DFT code.", "As the Fermi level rises through the gap, the defect's charge goes from 0 to −1. (0/−1) lies 0.62 eV above the valence-band top and 1.55 eV below the conduction-band bottom. No positive state was found to be stable in the gap (but no starting structure put a second hole into the first one's distortion).", "Counting from the valence-band top, the study from r²SCAN+rVV10's energies, in the same gap, has (0/−1) at 0.96 eV. That study's energy at a charge of 0 isn't plain r²SCAN's, whose self-interaction tends to spread a carrier. The trapped hole's energy is taken from its orbital, as calculated in the same structure without that carrier.", "At a charge of −1, it has 4 S at 2.51 Å, where Cd had 4 S at 2.53 Å. At a charge of 0, with one unpaired electron and 68% of the atoms' spin on one Ag and two S, it has 4 S at 2.47 to 2.59 Å, where Cd had 4 S at 2.53 Å.", "With self-interaction taken out, the study in r²SCAN traps a hole 0.96 eV from the valence-band top, at a charge of 0. Methods can differ by half an eV or more on such a carrier, even on one structure."]}, "run_times": {"this_property": ["Our DFT code, r²SCAN single point, 2 runs (12 atoms): 14 s (72 k-points) and 17 s (162 k-points) on 4 vCPUs (Intel Xeon).", "Our DFT code, r²SCAN single point with band energies, 2 runs (12 atoms, 72 k-points): 14 s (bands at 3 k-points) and 25 s (bands at 32 k-points) on 4 vCPUs (Intel Xeon).", "Our DFT code, HSE06 single point (12 atoms, 72 k-points): 48 s on 16 vCPUs (AMD EPYC).", "Our DFT code, r²SCAN single point with band energies (12 atoms, 98 k-points, bands at 4 k-points): 17 s on 4 vCPUs (AMD EPYC).", "Our DFT code, r²SCAN DFPT Γ-point phonons, permittivity and Born charges with their ground state (12 atoms, 98 k-points, 200-point k-mesh for the density and further k-points of its own for the field's response): 59 s on 16 vCPUs (AMD EPYC).", "pydefect, finite-size charge corrections, 34 runs: 2 to 5 s each on 4 vCPUs, summing to 85 s.", "Its runs, timed or not, include those on the perfect crystal, and the semilocal search for the defect's structures."]}}